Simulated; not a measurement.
{"series": "Competing phases: rutile TiO₂ with 1 M for Ti and 2 Sb for Ti in 16 formula units, in the lowest arrangement found, stress-free", "what_changes": "M", "about": "These values are gathered from the members' own records, and the series may have further members that aren't given here. A pair of members is compared in the methods that have both. The methods disagree on it if two put it in opposite orders, each by more than any stated margin, and it's otherwise too close to tell if one is within that margin. Signs are counted likewise. A percentage is null where the mean size is within the margin. Agreement between methods doesn't show that they're right.", "quantities": [{"quantity": "the anatase phase's energy over the rutile one's, in meV per formula unit", "methods_and_checks": ["DFT in VASP at 0 K, in small ordered cells, from structures that the learned potential PET-MAD proposed. Each functional has its own relaxations, but for HSE06, which is on the r²SCAN+rVV10 structures. Of the checks against measurements that bear on such cells, r²SCAN+rVV10 passed none and missed 1, as the members' records say. A doped cell is one arrangement in one shape of cell, either of which can decide the sign of a change. Every method here puts undoped anatase, brookite and α-PbO₂-type TiO₂ below rutile, though all three are measured to lie above it."], "members": [{"member": "Be", "note": "The rutile cell is partly rebuilt, since its framework has 1 bond that the ideal phase lacks. ", "r²SCAN+rVV10": 61.5, "PBEsol": 8.5, "LDA": 36.9, "HSE06": -19.7}, {"member": "Mg", "r²SCAN+rVV10": 52.2, "PBEsol": -10.4, "LDA": 21.2, "HSE06": -37.4}, {"member": "Zn", "r²SCAN+rVV10": 55.3, "PBEsol": -7.1, "LDA": 25.2, "HSE06": -36.8}], "agreement": {"margin": 1.5, "all methods": {"on_each_member's_sign": {"agree": 0, "disagree": 3}, "on_each_pair's_order": {"agree": 2, "disagree": 0, "too_close_to_tell": 1}}, "PBEsol against r²SCAN+rVV10": {"on_each_member's_sign": {"agree": 1, "disagree": 2}, "on_each_pair's_order": {"agree": 3, "disagree": 0}, "mean_difference": -59.3, "mean_absolute_difference_as_percent_of_the_mean_size": 105.3, "mean_absolute_difference_in_changes_between_members_as_percent_of_their_mean_size": 103.2}, "LDA against r²SCAN+rVV10": {"on_each_member's_sign": {"agree": 3, "disagree": 0}, "on_each_pair's_order": {"agree": 3, "disagree": 0}, "mean_difference": -28.6, "mean_absolute_difference_as_percent_of_the_mean_size": 50.7, "mean_absolute_difference_in_changes_between_members_as_percent_of_their_mean_size": 68.8}, "HSE06 against r²SCAN+rVV10": {"on_each_member's_sign": {"agree": 0, "disagree": 3}, "on_each_pair's_order": {"agree": 2, "disagree": 0, "too_close_to_tell": 1}, "mean_difference": -87.6, "mean_absolute_difference_as_percent_of_the_mean_size": 155.6, "mean_absolute_difference_in_changes_between_members_as_percent_of_their_mean_size": 117.2}}}, {"quantity": "the α-PbO₂-type phase's energy over the rutile one's, in meV per formula unit", "methods_and_checks": ["DFT in VASP at 0 K, in small ordered cells, from structures that the learned potential PET-MAD proposed. Each functional has its own relaxations, but for HSE06, which is on the r²SCAN+rVV10 structures. Of the checks against measurements that bear on such cells, r²SCAN+rVV10 passed none and missed 1, as the members' records say. A doped cell is one arrangement in one shape of cell, either of which can decide the sign of a change. Every method here puts undoped anatase, brookite and α-PbO₂-type TiO₂ below rutile, though all three are measured to lie above it."], "members": [{"member": "Be", "note": "The rutile cell is partly rebuilt, since its framework has 1 bond that the ideal phase lacks. The α-PbO₂-type cell is partly rebuilt, since its framework has 1 bond that the ideal phase lacks.", "r²SCAN+rVV10": -3.6, "PBEsol": 0.6, "LDA": -8.2, "HSE06": 16.7}, {"member": "Mg", "r²SCAN+rVV10": -10.4, "PBEsol": -8.8, "LDA": -15.7, "HSE06": 6.3}, {"member": "Zn", "r²SCAN+rVV10": -16.0, "PBEsol": -12.6, "LDA": -19.8, "HSE06": 1.0}], "agreement": {"margin": 1.5, "all methods": {"on_each_member's_sign": {"agree": 0, "disagree": 2, "too_close_to_tell": 1}, "on_each_pair's_order": {"agree": 3, "disagree": 0}}, "PBEsol against r²SCAN+rVV10": {"on_each_member's_sign": {"agree": 2, "disagree": 0, "too_close_to_tell": 1}, "on_each_pair's_order": {"agree": 3, "disagree": 0}, "mean_difference": 3.07, "mean_absolute_difference_as_percent_of_the_mean_size": 30.7, "mean_absolute_difference_in_changes_between_members_as_percent_of_their_mean_size": 21.0}, "LDA against r²SCAN+rVV10": {"on_each_member's_sign": {"agree": 3, "disagree": 0}, "on_each_pair's_order": {"agree": 3, "disagree": 0}, "mean_difference": -4.57, "mean_absolute_difference_as_percent_of_the_mean_size": 45.7, "mean_absolute_difference_in_changes_between_members_as_percent_of_their_mean_size": 12.1}, "HSE06 against r²SCAN+rVV10": {"on_each_member's_sign": {"agree": 0, "disagree": 2, "too_close_to_tell": 1}, "on_each_pair's_order": {"agree": 3, "disagree": 0}, "mean_difference": 18.0, "mean_absolute_difference_as_percent_of_the_mean_size": 180.0, "mean_absolute_difference_in_changes_between_members_as_percent_of_their_mean_size": 29.0}}}]}